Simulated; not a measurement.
{"formula": "Ni24Ir5", "space_group": "I-43m", "property": "magnetocrystalline anisotropy and orbital moments", "method": {"name": "r²SCAN with spin–orbit coupling, by second variation with a local stand-in for r²SCAN's exchange–correlation kernel in the spins' response", "program": "dft", "known_error": "We haven't tested its orbital moments against measurements."}, "notes": ["Orbital moments are means over a site's atoms, within atomic spheres, in second variation, and positive where parallel to the atom's spin.", "The finest k-mesh has 125 points, with 180 empty bands and a smearing of 0.1 eV.", "An element's sites are numbered as they come in the structure.", "The remaining notes are on the crystal's structure and ground state.", "The magnetic orders were compared without spin–orbit coupling, which is strong on Ir, and can change which is lowest.", "r²SCAN can give a metal moments that are too large, or that the real one lacks, and can choose the wrong order."], "structure": {"cell": {"a": 8.684}, "sites": [["Ni", "24g", 0.0939, 0.0939, 0.2832], ["Ni", "24g", 0.1353, 0.1353, 0.5431], ["Ir", "2a", 0, 0, 0], ["Ir", "8c", 0.3163, 0.3163, 0.3163]], "relaxed_in": "r²SCAN", "starting_structure": "a calculated one from the Alexandria database"}, "values": {"anisotropy_constant_MJ_per_m3": null, "spin_magnetisation_T": 0.82, "orbital_moments_μB": {"spins along a": {"Ni1": 0.026, "Ni2": 0.052, "Ir1": 0.149, "Ir2": 0.138}}}, "ground_state": {"method": "r²SCAN", "program": "dft", "energy_above_hull_meV_per_atom": 77, "magnetic_order": "ferromagnetic"}, "notes_on_the_results": {"notes": ["Spin–orbit coupling is added to the collinear state by second variation. In r²SCAN the spin moments within atomic spheres are Ni1 0.84, Ni2 0.85, Ir1 0.87, Ir2 0.88 μB.", "The crystal and its order are cubic, so to second order in the coupling no direction is favoured. The fourth-order constant that is left isn't calculated. In a metal it is usually some hundredths of a MJ/m³, but can be much more where an atom has a large orbital moment."]}, "run_times": {"this_property": ["r²SCAN single point with force-theorem magnetic anisotropy (29 atoms, 5×5×5 k-mesh, spin-polarised): 2.5 min on 16 vCPUs (Intel Xeon)."]}}